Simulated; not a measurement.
{"property": "charge levels of a point defect", "host": "wurtzite GaN", "formula": "GaN", "space_group": "P6_3mc", "defect": "Ca on a site of Ga", "symbol": "Ca_Ga", "method": "The defects' values and the gaps are calculated by DFT, and not measured. The main ones are the hybrid HSE06's, with r²SCAN's beside them where those were obtained. The program is the DFT code, a plane-wave PAW code, at 420 eV, with one mean-value k-point in each supercell. In every functional the cell is held at r²SCAN's lattice, and the host's sites and the distances between them are r²SCAN's. At each charge r²SCAN relaxed many starts in the small cell (sites, bonds made or broken, spins and random moves), and the best of those in the main cell. HSE06 then relaxed the best few at the charges that might be stable, with further starts where a carrier might settle on one atom. Charged cells have Kumagai and Oba's correction (Phys. Rev. B 89, 195205), by our own code, with the static permittivity. Band edges are the perfect crystal's in the same functional, a hybrid's from a coarse mesh plus r²SCAN's change to a fine one, and they aren't shifted to the measured gap. As a check of the size, r²SCAN's lowest structures were relaxed again in the large cell. There is no spin–orbit coupling, dispersion term or vibrational energy. Each run's spin is collinear and fixed. Open shells with no net spin were tried only on dangling bonds in a covalent crystal, or where some moments had turned over by themselves. Holes on separate anions were mostly tried only with parallel spins, so their net spin is undecided.", "known_error": "Against 60 measured levels of pairs, most of them in Si and none a deep one in an oxide, this method's HSE06 missed by 0.09 eV on average and by at most 0.42, so close levels or spins may be in the wrong order, and 14 of the 60 came out metastable or at or beyond a band's edge. Against 18 measured binding energies HSE06 missed by 0.21 eV on average and by at most 0.74, nearly always binding too strongly. Other functionals' values weren't checked against measurements. Levels in wide-gap oxides and nitrides are probably less sure, since they move with the share of exact exchange. The large cell moved about 95% of r²SCAN's levels and bindings by 0.09 eV or less, though it tends to move a layered host's further. Searching 61 defects again, with three times the random moves, found a lower state in HSE06 for 5 of them, by 0.2 to 0.5 eV, and at 7 of 183 stable charges.", "definitions": "Each charge has the lowest sites, shape and spin that were found for it, so a level may join states on unlike sites. Levels are thermodynamic. Stable charges, structures and unlabelled values are HSE06's. A level at or just beyond an edge is of a localised state, and may lie inside the real gap, above all where HSE06's is too narrow. Another functional's values are for the same charges, from its own valence band, and may lie outside its own gap. They're left out where no such state was obtained in it, or its lowest isn't counted. A state isn't counted if a carrier has over 30% of its weight spread on the far half of the atoms, so shallow, hydrogen-like levels are missing, and such a donor or acceptor shows as charged across the gap. Nor is one in which the host breaks down at an extreme charge, by joining its anions with more holes than the parts bring or by further atoms leaving their sites, though most that have a milder charge's shape do count, as do most pairs with v_O at +2. Such states weren't searched in full. A state's energy is its cell's less the perfect cell's, with its electrons exchanged at the valence band's top and no reservoir for its atoms. Its nearest atoms are in Å from its middle. An atom's moment is the spin in its share of the cell, which can be a neighbour's dangling bond's. A small v is a vacancy.", "notes_with_values_in_HSE06_unless_they_name_another_method": [], "band_gap_eV": {"HSE06": 3.2, "r2SCAN": 2.35}, "stable_charges_in_HSE06": [1, 0, -1], "charge_transition_levels": [{"transition": "(+1/0)", "above_valence_band_eV": {"HSE06": 0.03}, "below_conduction_band_in_HSE06_eV": 3.17}, {"transition": "(0/-1)", "above_valence_band_eV": {"HSE06": 0.49, "r2SCAN": 0.16, "r2SCAN_in_the_large_cell": 0.16}, "below_conduction_band_in_HSE06_eV": 2.71}], "states": [{"method": "HSE06", "charge": 1, "stable_for_fermi_levels_eV": [0.0, 0.03], "net_spin_μB": 2, "structure": "One Ca lies on a 4-fold site of Ga, with 4 N at 2.19 to 2.27 Å. Its largest moments, in μB, are 0.76 on N and 0.74 on N.", "energy_eV": {"HSE06": 1968.377}, "of_which_Kumagai_Oba_correction_eV": 0.185, "nearest_atoms": ["Ca 0.00 0.00 0.00", "N 1.83 -1.06 -0.55", "N 0.05 -0.03 2.23", "N 0.06 2.18 -0.61", "N -1.86 -1.14 -0.61"]}, {"method": "HSE06", "charge": 0, "stable_for_fermi_levels_eV": [0.03, 0.49], "net_spin_μB": 1, "structure": "One Ca lies on a 4-fold site of Ga, with 4 N at 2.20 to 2.26 Å. Its largest moments, in μB, are 0.76 on N.", "energy_eV": {"HSE06": 1968.406}, "of_which_Kumagai_Oba_correction_eV": 0, "nearest_atoms": ["Ca 0.00 0.00 0.00", "N 0.08 2.12 -0.61", "N 1.87 -0.99 -0.61", "N 0.07 0.04 2.23", "N -1.87 -1.07 -0.67"], "next_state_found": {"method": "HSE06", "higher_by_eV": {"HSE06": 0.05}, "net_spin_μB": 1, "structure": "One Ca lies on a 4-fold site of Ga, with 4 N at 2.20 to 2.29 Å. Its largest moments, in μB, are 0.75 on N."}}, {"method": "HSE06", "charge": -1, "stable_for_fermi_levels_eV": [0.49, 3.2], "net_spin_μB": 0, "structure": "One Ca lies on a 4-fold site of Ga, with 4 N at 2.22 to 2.24 Å.", "energy_eV": {"HSE06": 1968.894}, "of_which_Kumagai_Oba_correction_eV": 0.136, "nearest_atoms": ["Ca 0.00 0.00 0.00", "N -1.83 -1.05 -0.67", "N 1.83 -1.05 -0.67", "N 0.00 2.11 -0.67", "N 0.00 0.00 2.24"]}], "search": {"charges_tried": [-3, -2, -1, 0, 1, 2, 3], "r2SCAN_relaxations_in_the_small_cell": 359, "r2SCAN_relaxations_in_the_main_cell": 14, "HSE06_relaxations": 9}, "host_crystal": {"lattice": "relaxed in r²SCAN", "primitive_cell_Å": ["3.1830 0.0000 0.0000", "-1.5915 2.7566 0.0000", "0.0000 0.0000 5.1833"], "atoms_Å": ["Ga 0.0000 1.8377 0.0001", "Ga 1.5915 0.9189 2.5917", "N 0.0000 1.8377 1.9530", "N 1.5915 0.9189 4.5447"], "static_permittivity_in_r2SCAN_xx_yy_zz": [9.6, 9.6, 10.6], "supercells": {"small": {"atoms": 72, "nearest_image_Å": 9.9}, "main": {"atoms": 156, "nearest_image_Å": 12.6, "matrix": [[3, -1, 1], [-2, -3, 2], [1, -2, -2]], "k_point": [0.23, 0.27, 0.25]}, "large": {"atoms": 312, "nearest_image_Å": 16.4}}}, "run_times": ["search of many r²SCAN relaxations, four at a time, in the small cell, 7 runs (72 atoms): 292 to 1,069 s each on 16 vCPUs (AMD EPYC).", "r²SCAN relaxation, in the main cell, 15 runs: 49 to 393 s each on 8 vCPUs (AMD EPYC).", "HSE06 band edges, in the primitive cell (4 atoms): 11 s on 32 vCPUs (AMD EPYC).", "r²SCAN band edges, in the primitive cell, 2 runs (4 atoms): 6 to 9 s each on 32 vCPUs (AMD EPYC).", "HSE06 relaxation, in the main cell, 10 runs: 6 to 26 s each on one H100.", "r²SCAN relaxation, in the large cell: 58 s on 32 vCPUs (AMD EPYC).", "r²SCAN relaxation, in the large cell, 3 runs: 6 to 12 s each on one H100."]}